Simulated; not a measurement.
{"formula": "K4NdAc3S8", "space_group": "R-3m", "property": "Bader charges", "method": {"name": "r²SCAN+rVV10, with Bader's analysis of the density", "program": "our DFT code", "known_error": "In our tests on ten compounds of lanthanides with 4f in the core, our DFT code's charge on the lanthanide was 0.03 to 0.08 e higher than VASP's, and no other element's differed by more."}, "notes": ["A Bader charge is not an oxidation state: in a salt it's usually smaller, and in an alloy it also counts how the atoms share the space.", "Our own script averages the atoms' charges, and gives any maximum of the density on a bond between two like atoms of a non-metal or metalloid to those atoms.", "The values leave out spin–orbit coupling.", "The remaining notes are on the crystal's structure and ground state.", "Nd is calculated as trivalent, with its 4f electrons held in the core, so their moment and levels are left out. Its PAW file is pslibrary's, regenerated with an added f projector that was set by agreement with VASP.", "The gap in r²SCAN+rVV10 is usually too narrow, but the 4f levels that are left out, above all Pr's and Tb's, can really lie inside a wide gap, and make the real one narrower still.", "The ground state's values with spin–orbit coupling are our DFT code's without it, plus the changes that VASP finds in r²SCAN, since our DFT code can't add it with our PAW files that hold 4f electrons in the core."], "structure": {"cell": {"a": 8.702, "c": 21.871}, "sites": [["K", "3a", 0, 0, 0], ["K", "9e", 0.5, 0, 0], ["Nd", "3b", 0, 0, 0.5], ["Ac", "9d", 0.5, 0, 0.5], ["S", "6c", 0, 0, 0.2401], ["S", "18h", 0.1615, 0.8385, 0.5716]], "relaxed_in": "r²SCAN+rVV10", "starting_structure": "a calculated one from the Alexandria database"}, "values": {"mean_charges_e": {"K": 0.81, "Nd": 1.98, "Ac": 2.06, "S": -1.42}, "mean_basin_volumes_Å3": {"K": 21.7, "Nd": 19.9, "Ac": 25.0, "S": 37.1}}, "ground_state": {"method": "r²SCAN+rVV10", "program": "our DFT code", "energy_above_hull_meV_per_atom": 6, "magnetic_order_without_4f_moments": "none"}, "run_times": {"this_property": ["Our DFT code, r²SCAN+rVV10 single point with Bader charges (16 atoms, 108 k-points): 16 s on 16 vCPUs (Intel Xeon)."]}}